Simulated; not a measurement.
{"formula": "NaInO2", "space_group": "R-3m", "property": "a U for most anions' p and metals' d shells, and the gap", "method": {"name": "ACBN0, starting from the crystal as relaxed in r²SCAN", "program": "Octopus 16.4; Quantum ESPRESSO 7.5", "run_in": "PBEsol+U by ACBN0", "as_run": ["Octopus calculated a U, less its J, for each shell below, from its own orbitals and occupations by ACBN0, self-consistently in PBEsol, without spin or spin–orbit coupling and with no atom moved."], "by_quantity": ["band gap: PBEsol with ACBN0's U's"], "in_general": "ACBN0 gives most anions' p shells and most metals' filled or filling d shells a U, from their Hartree–Fock energy, self-consistently in PBEsol without spin–orbit coupling. Its orbitals aren't orthogonalised, which can change gaps by 1 eV. A magnet starts from its ground state's order, and its orbitals' states aren't searched. On 67 crystals, four magnetic, our tests missed measured gaps by 0.5 eV on average, and by up to 2.4. Octopus calculates the U's and the bands, and Quantum ESPRESSO checks the gap with the same U's. Our own scripts read the gaps from them."}, "notes": ["Octopus calculated a U, less its J, for each shell below, from its own orbitals and occupations by ACBN0, self-consistently in PBEsol, without spin or spin–orbit coupling and with no atom moved.", "Hubbard U: In 4d 13.78 and O 2p 9.08 eV. No other shell gets one. A state counts towards a U by its share on that shell, so the U is smaller, often by half, where the shell's band mixes with another.", "The band edges were sought on the k-mesh, and at the ground state's own edges and nearest valleys."], "values": {"band_gap_by_ACBN0_in_eV": 4.79, "mean_U_of_the_most_electronegative_anion's_p_shell_by_ACBN0_in_eV": 9.1}, "structure": {"cell": {"a": 3.241, "c": 16.317}, "sites": [["Na", "3a", 0, 0, 0], ["In", "3b", 0, 0, 0.5], ["O", "6c", 0, 0, 0.2381]], "relaxed_in": "r²SCAN", "starting_structure": "a calculated one from the Materials Project"}, "notes_on_the_results": {"notes": ["Band gap: those U's give 4.79 eV (Quantum ESPRESSO, which checks it, gives 4.84 eV). It is indirect, and the least direct one is 4.89 eV. In plain PBEsol, on the same structure, the gap is 2.04 eV."]}, "run_times": {"this_calculation": ["Octopus, PBEsol ACBN0 self-consistent DFT+U ground state with a second run without U (4 atoms, 144 k-points, 20×34×20 real-space grid): 2.5 min on 16 vCPUs (Intel Xeon)."]}}